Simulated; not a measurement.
{"formula": "RbPbNbO4", "space_group": "P2_1/m", "property": "Bader charges", "method": {"name": "r²SCAN, with Bader's analysis of the density", "program": "our DFT code", "known_error": "In our tests on over 100 crystals, our DFT code's and VASP's mean charges of an element differed by 0.01 e in the median, and by about 0.3 e at most, in perchlorates, where our DFT code's match a calculation with all the electrons."}, "notes": ["A Bader charge is not an oxidation state: in a salt it's usually smaller, and in an alloy it also counts how the atoms share the space.", "Our own script averages the atoms' charges, and gives any maximum of the density on a bond between two like atoms of a non-metal or metalloid to those atoms.", "The values leave out spin–orbit coupling.", "The remaining notes are on the crystal's structure and ground state.", "In a wide-gap oxide of Ti, V, Nb, Ta, Mo or W, the gap in r²SCAN is typically 0 to 15% below the measured edge of absorption, by our tests.", "With spin–orbit coupling a gap in r²SCAN is usually too narrow, so it needn't be nearer the real one than the gap without."], "values": {"mean_charges_e": {"Rb": 0.88, "Pb": 1.31, "Nb": 2.64, "O": -1.21}, "mean_basin_volumes_Å3": {"Rb": 27.4, "Pb": 30.2, "Nb": 11.8, "O": 19.4}}, "structure": {"cell": {"a": 6.754, "b": 6.299, "c": 8.054, "beta": 115.2}, "sites": [["Rb", "2e", 0.1957, 0.25, 0.465], ["Pb", "2e", 0.3319, 0.25, 0.0536], ["Nb", "2e", 0.7831, 0.25, 0.7941], ["O", "2e", 0.9349, 0.25, 0.6574], ["O", "2e", 0.9896, 0.25, 0.0391], ["O", "4f", 0.398, 0.5097, 0.2576]], "relaxed_in": "r²SCAN", "starting_structure": "a calculated one from the Alexandria database"}, "ground_state": {"method": "r²SCAN", "program": "our DFT code", "energy_above_hull_meV_per_atom": 81, "magnetic_order": "none"}, "notes_on_the_results": {"notes": ["The basins leave out 5% of the cell, where the density is under 0.001 electrons per bohr³."]}, "run_times": {"this_property": ["Our DFT code, r²SCAN single point with Bader charges (14 atoms, 120 k-points): 47 s on 4 vCPUs (Intel Xeon)."]}}